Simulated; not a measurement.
{"formula": "C14H26MnO20S2", "space_group": "P-1", "property": "orbital make-up of the electronic states", "method": {"name": "r²SCAN+U+rVV10 (U = 1.7 eV on Mn), with Löwdin's projections of the states", "program": "our DFT code", "known_error": "In our tests on eleven compounds of Cr to Ni, VASP's U, which acts on other orbitals than our DFT code's, gave the d states 1 to 9 points more of the valence edge, in one made the lowest empty state another band's, and moved the d states' centre up by up to 0.4 eV and the anion's p down by up to 0.6 in the five where those were compared, while another choice of orbitals often changes a share by 10 to 60% of itself."}, "notes": ["Our DFT code projects the states on free atoms' orbitals, made orthogonal by Löwdin's method, and our own script averages over energy, so counts and shares are approximate.", "A shell's centre is the mean energy of the middle 80% of its filled states, over all its element's atoms, and its marks are the means around their 10% and 90% points. Its count includes its share of the bonds, so a formally empty shell has one too.", "Energies are from the valence-band top, and states are counted down to −12 eV. A shell may have gaps between its marks, so its centre is a mean and needn't be a level. Weight in a distant band can pull a mark far out, and the centre too.", "The U lowers the filled states of the shell that it acts on and raises the empty ones, so these figures depend on its size.", "The shares of the highest filled and the lowest empty state are means over any states that are degenerate with them. Those within 0.3 eV can differ, since a flatter band nearby can outweigh that state.", "The rest of the states lies in shells that aren't named, such as most elements' outer s, or in no orbital, as between the atoms. Most metals' empty p shells aren't projected on, so their neighbours' counts and shares take in part of that weight.", "The remaining notes are on the crystal's structure and ground state.", "In our tests on oxides of divalent Mn or Ni, the gap in r²SCAN with a U was mostly too narrow, by up to 1.8 eV.", "r²SCAN+U+rVV10 can choose the wrong magnetic order, or give one to a crystal that really has none."], "caution": "Some of these results are doubtful; see the notes after them.", "values": {"filled_shells": {"Mn 3d": {"electrons_per_atom": 5.2, "centre_eV": -1.68, "lower_mark_eV": -4.8, "upper_mark_eV": 0.0}, "H 1s": {"electrons_per_atom": 0.4, "centre_eV": -7.36, "lower_mark_eV": -9.7, "upper_mark_eV": -4.3}, "C 2p": {"electrons_per_atom": 2.6, "centre_eV": -5.4, "lower_mark_eV": -9.8, "upper_mark_eV": -1.4}, "O 2p": {"electrons_per_atom": 4.8, "centre_eV": -4.65, "lower_mark_eV": -8.5, "upper_mark_eV": -2.1}, "S 3p": {"electrons_per_atom": 1.5, "centre_eV": -7.6, "lower_mark_eV": -10.9, "upper_mark_eV": -5.0}}, "shares_within_0.3_eV_of_the_valence_band_top_percent": {"Mn 3d": 67, "O 2p": 27, "H 1s": 1, "the rest": 5}, "shares_within_0.3_eV_of_the_conduction_band_bottom_percent": {"C 2p": 79, "O 2p": 16, "the rest": 4}, "shares_of_the_highest_filled_state_percent": {"Mn 3d": 67, "O 2p": 25, "H 1s": 1, "the rest": 6}, "shares_of_the_lowest_empty_state_percent": {"C 2p": 81, "O 2p": 15, "the rest": 4}, "other_spins_edge_below_the_valence_band_top_eV": 0.32, "other_spins_edge_above_the_conduction_band_bottom_eV": 0.0, "top_and_bottom_have_opposite_spins": true}, "structure": {"cell": {"a": 6.901, "b": 6.966, "c": 13.748, "alpha": 92.46, "beta": 90.05, "gamma": 118.7}, "sites": [["Mn", "1a", 0, 0, 0], ["H", "2i", 0.0919, 0.7295, 0.3486], ["H", "2i", 0.1141, 0.1427, 0.8135], ["H", "2i", 0.0917, 0.2101, 0.3864], ["H", "2i", 0.1301, 0.9234, 0.82], ["H", "2i", 0.14, 0.6594, 0.5805], ["H", "2i", 0.2108, 0.4566, 0.0737], ["H", "2i", 0.1988, 0.4399, 0.9614], ["H", "2i", 0.2972, 0.1703, 0.6163], ["H", "2i", 0.3122, 0.8959, 0.0875], ["H", "2i", 0.336, 0.3237, 0.2447], ["H", "2i", 0.3639, 0.722, 0.2087], ["H", "2i", 0.424, 0.151, 0.0872], ["H", "2i", 0.4608, 0.2226, 0.8692], ["C", "2i", 0.2603, 0.2405, 0.3929], ["C", "2i", 0.3074, 0.6875, 0.5885], ["C", "2i", 0.3394, 0.219, 0.4834], ["C", "2i", 0.3536, 0.7585, 0.4128], ["C", "2i", 0.386, 0.6622, 0.6768], ["C", "2i", 0.397, 0.3019, 0.3138], ["C", "2i", 0.4415, 0.7448, 0.5076], ["O", "2i", 0.0593, 0.3253, 0.7526], ["O", "2i", 0.0623, 0.673, 0.7672], ["O", "2i", 0.1417, 0.3514, 0.0182], ["O", "2i", 0.1599, 0.0608, 0.8558], ["O", "2i", 0.1507, 0.7268, 0.4146], ["O", "2i", 0.207, 0.166, 0.5593], ["O", "2i", 0.294, 0.0177, 0.0636], ["O", "2i", 0.3282, 0.6102, 0.8625], ["O", "2i", 0.379, 0.7107, 0.1384], ["O", "2i", 0.4618, 0.795, 0.3374], ["S", "2i", 0.1982, 0.5651, 0.7721]], "relaxed_in": "r²SCAN+U+rVV10 (U = 1.7 eV on Mn)", "starting_structure": "a measured one from the Crystallography Open Database"}, "ground_state": {"method": "r²SCAN+U+rVV10", "program": "our DFT code", "energy_above_hull_meV_per_atom": 102, "magnetic_order": "ferromagnetic", "kind_of_order_is_decided_in_this_method": false}, "notes_on_the_results": {"notes": ["What a shell has below the lowest energy that is counted, as in the 2s bands of N, O and F, is left out, so its count can be short. That limit may run through a band here, so the marks and centres of S 3p may depend on it.", "The remaining notes are on the crystal's structure and ground state.", "Its volume ends 5% smaller than in the measured structure from which it began. The calculation leaves out thermal and zero-point expansion.", "The magnetic order is undecided, since the lowest states are too close to rank with confidence."]}, "run_times": {"this_property": ["Our DFT code, r²SCAN+U+rVV10 single point with density of states (63 atoms, 48 k-points, 324-point k-mesh for the density of states, spin-polarised): 4.2 min on 16 vCPUs (AMD EPYC)."]}}